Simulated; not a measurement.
{"formula": "Sr5Ta4O15", "space_group": "P-3c1", "property": "barrier to an ion's migration", "of": {"ion": "Sr", "charge": 2, "mechanism": "vacancy", "path": "the easiest"}, "method": {"name": "r²SCAN in a supercell, on paths from nudged elastic bands in the learned potential PET-MAD", "program": "The DFT code, with UPET 0.3.1 and ASE 3.30 for the paths", "known_error": "For doubly charged ions in crystals without moments we have compared only four barriers with measurements, which plain r²SCAN missed by 0.1 to 0.3 eV, three of them too low."}, "notes": ["The barrier is the least energy, above the lowest form of one isolated vacancy, at which the hops that were found join into an endless path. The energy to make the vacancy, its binding to other defects, and zero-point motion are left out.", "The supercell has 144 atoms and repeats every 9.8 Å, with the crystal's lattice held. The vacancy is made by removing Sr²⁺, against a uniform background charge, so no polaron goes with it.", "The potential's own figures, the neighbours at the saddle and the size corrections come from structures that the learned potential PET-MAD relaxed and DFT didn't. The potential was trained on r²SCAN, and has no notion of charge.", "Each energy has its own size correction, for the strain between the defect and its periodic copies, which the potential finds in a cell of 288 atoms. The nearest copies lie hardly farther off in the larger cell, so it shows only part of the strain. By a sum over point charges, the charge's interaction with its copies makes the barrier too high by about 0.8 eV divided by the static permittivity, which wasn't calculated.", "An element's sites are numbered in the order in which the structure lists them.", "The search follows a limited number of forms and hops, and can miss a lower path.", "Fixed settings of the search for hops, unless a run says otherwise: BFGS relaxes the defect's forms to 0.015 eV/Å or for 150 steps, whichever comes first. Each hop is first relaxed halfway along, in up to 5 of the roomiest ways past the atoms in between. Only hops that may bear on a barrier, and a few more, get a band, by one of those ways. Another way gets one only if its middle lies below that band's top, so a lower way can be missed. A band starts with 5 to 9 images between its ends, and has springs of 1 eV/Å² and the improved tangent. FIRE moves it to 0.3 eV/Å or for 25 steps, and then, with its top image climbing and looser limits for the others, to 0.04 eV/Å or for 80 steps. A band that passes a resting place is split there. A top image that hasn't settled is then moved on its own, by BFGS. A hop is given up if its ends relax to other places, if over 0.12 eV/Å is left on its top image, or if an atom jumps over 2.2 Å between images. In a larger cell BFGS relaxes each form and saddle to 0.01 eV/Å or for 110 steps, with a saddle kept from moving along its unstable mode, or along its band if none is found. It counts as lost there if its fastest atom's distance to one of its 4 nearest neighbours changes by over 0.3 Å. Any band still running 120 minutes into the search is stopped, and so is any relaxation at 180 minutes.", "Fixed settings of the denser bands in PET-MAD: up to 12 hops that still have no saddle, and may decide the easiest path or the barrier that was asked for, get such bands from two starts, and keep the lower. Those have 7 to 35 images between their ends, whatever number the run has set, and springs of 5 eV/Å². FIRE moves them whole for up to 250 steps, and only then do their top images climb, by BFGS. They are given up 220 minutes into the search, and in this potential the search's other two limits on time are 180 minutes longer than usual.", "Fixed settings of DFT's correction of a hop: it takes up to 10 quasi-Newton steps, which start from the potential's force constants and move no atom over 0.2 Å. They end once the next is predicted to change the energy by under 0.02 eV, or 0.06 after the last that is allowed, and that change is added. A saddle whose first forces reach 0.15 eV/Å (rms) is also tested by a step off it, if any step is left.", "The values leave out spin–orbit coupling.", "The remaining notes are on the crystal's structure and ground state.", "In a wide-gap oxide of Ti, V, Nb, Ta, Mo or W, the gap in r²SCAN is typically 0 to 15% below the measured edge of absorption, by our tests."], "caution": "The crystal's structure or ground state is in some doubt; see the notes after the results.", "values": {"barrier_eV": 0.67, "path_crosses_the_crystal": "in the ab plane", "hops_calculated_in_DFT": [{"between": "Sr2 and Sr2", "length_Å": 3.52, "saddle_above_the_lowest_form_eV": 0.67}], "energy_above_the_lowest_form_eV": {"Sr1": 0.0, "Sr2": 0.04}, "neighbours_of_the_moving_ion": {"at_the_limiting_saddle": "4 O at 2.29 to 2.46 Å", "nearest_other_atom_there": "O at 3.09 Å", "nearest_O_there_had_they_not_moved": "1.86 to 2.35 Å", "nearest_O_when_it_is_on_its_lattice_site": "6 at 2.56 Å"}, "size_correction_in_the_barrier_eV": -0.14, "by_the_learned_potential_alone": {"barrier_eV": 0.69, "energies_along_the_limiting_hop_without_size_correction_eV": [0.08, 0.24, 0.6, 0.83, 0.6, 0.25, 0.1], "limiting_hop_bows_by_Å": 0.0}}, "structure": {"cell": {"a": 5.661, "c": 23.057}, "sites": [["Sr", "2a", 0, 0, 0.25], ["Sr", "4d", "1/3", "2/3", 0.0281], ["Sr", "4d", "1/3", "2/3", 0.3601], ["Ta", "4c", 0, 0, 0.0921], ["Ta", "4d", "1/3", "2/3", 0.1978], ["O", "6f", 0.4594, 0, 0.25], ["O", "12g", 0.1012, 0.3317, 0.4439], ["O", "12g", 0.1209, 0.3304, 0.6546]], "relaxed_in": "r²SCAN", "starting_structure": "a calculated one from the Materials Project"}, "ground_state": {"method": "r²SCAN", "program": "dft", "energy_above_hull_meV_per_atom": 0, "magnetic_order": "none"}, "notes_on_the_results": {"notes": ["As the potential relaxes it, without DFT, the vacancy is lowest at Sr1. It is 0.03 eV higher at Sr2 and 0.32 eV higher at Sr3.", "For the lowest vacancy, the limiting saddle and the other form, DFT's energy is that of a structure which the potential relaxed and DFT didn't, since DFT's forces on it were already small.", "On the potential's vacancy and saddle, r²SCAN found forces of 0.05 eV/Å (rms), for which the change from relaxing, under 0.02 eV, was only estimated.", "Of 7 candidate hops, the potential has a finished band for 4. The search dropped 3 of the 7 beforehand, for lying over about 5 eV halfway or for sliding to another resting place. With no correction for the cell's size, it has the limiting hop's top at 0.83 eV. The lowest hops that this calculation left to the potential are one from Sr2 to Sr3, of 4.16 Å, with its top at 3.09 eV; one from Sr2 to Sr3, of 3.87 Å along c, at 3.26 eV; one from Sr1 to Sr3, of 4.14 Å, at 4.28 eV.", "Joining hops into one network in all three directions takes 4.23 eV, by a calculation that rests partly on structures which only the potential relaxed.", "In the supercell the potential has 0.83 eV for the saddle that limits its own easiest path, and on the same structures, with no atom moved, a second potential, PET-OMat, has 1.19 eV.", "The remaining notes are on the crystal's structure and ground state.", "Learned potentials relaxed some other structures of this formula and put them higher, and DFT didn't calculate them, so one may still be lower."]}, "run_times": {"this_property": ["The learned potential PET-MAD, relaxations and nudged elastic bands for a vacancy's hops, then single points of the smaller cell in PET-OMat (143 atoms, at least 4 paths, minima and saddles relaxed again with 287 atoms): 11 min on 16 vCPUs (AMD EPYC).", "The learned potential PET-MAD, finite-difference Hessian to precondition DFT's steps, 3 runs (143 atoms): 5.8 to 7.0 min each on 4 vCPUs (AMD EPYC), summing to 20 min.", "r²SCAN single point, 3 runs (143 atoms, 1 k-point, charged cell): 21 to 22 s each on 16 vCPUs (AMD EPYC), summing to 65 s.", "Together these used 4.5 vCPU-hours."]}}